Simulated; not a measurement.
{"material": "amorphous La₅₈Hf₄₂ oxide", "family": "amorphous high-κ oxides", "design": {"base": "Hf", "second": "La", "second_percent": 58, "third": null, "third_percent": 0, "fourth": null, "fourth_percent": 0, "nitrogen": 0}, "nominal_atomic_percent": {"Hf": 15.5, "La": 21.4, "O": 63.1}, "method": "The learned potential PET-MAD-S 1.6 cooled 6 melts of about 102 atoms (starting temperature 4300 to 4500 K) at 95 to 99 K/ps, with its pressure corrected to DFT's, to 45% of their starting temperature, and then to 300 K in a few ps. r²SCAN+rVV10 then relaxed each glass's atoms and volume at 0 K. Springs kept the hot anions from pairing. So fast a quench leaves more disorder than a real glass has, and the composition may really crystallise or unmix. VASP then calculated the cells in r²SCAN+rVV10 at one k-point, without spin. A cell counts as relaxed if no force is over 0.15 eV/Å. A learned potential proposes how the ions follow a strain or a field, and directions in which it slides are pinned. That can leave one cell's modulus a fifth too high. The moduli are Voigt's averages, an upper bound. Neighbours are counted within 1.32 times the cation's usual distance to its three nearest anions, and their means are over the cations. The mean bond length averages each kind of bond's median. The formation energy is from the elements' crystals and molecules, whose runs had their own cutoff and k-meshes, with no correction. The electrons' responses are plain r²SCAN's. The spectrum is of independent electrons on a finer mesh, with the empty bands raised by HSE06's shift. Tauc's line is fitted where α is 30,000 to 200,000 per cm, and no gap is given where it ends well below the cells' lowest transitions. The index is at 633 nm, from ε∞ in a finite field, with that spectrum's dispersion.", "check_against_measurements": {"summary": "Against measurements on dense films and bulk glasses of oxides and oxynitrides, this method's mean error, and its root-mean-square error in a change, were: density 1% low and 5% (45 cases); Young's modulus 18% low and 21% (29 cases); index 1% high and 3% (34 cases); dielectric constant κ 3% low and 37% (76 cases); Tauc gap 13% low and 23% (31 cases, and 1 with no value). Over amorphous materials of all sorts, they were 1% high and 2% for 50 bond lengths, and 1% high and 13% for 53 coordination numbers. No formation energy or thermal conductivity was compared.", "properties": {"density": {"bar": "met", "least_change_taken_as_resolved": "12%"}, "Young's modulus": {"bar": "missed, with an error in a change of 21% (23% among films), against a bar of 11% and 64% for predicting no change", "least_change_taken_as_resolved": "26%"}, "refractive index": {"bar": "missed, with an error in a change of 4.1% among films, against a bar of 3.5% and 19% for predicting no change", "least_change_taken_as_resolved": "7%"}, "dielectric constant κ": {"bar": "missed, with an error in a change of 37% (45% among films), against a bar of 15% and 90% for predicting no change", "least_change_taken_as_resolved": "57%"}, "Tauc gap": {"bar": "missed, with an error in a change of 23%, against a bar of 9% and 39% for predicting no change", "least_change_taken_as_resolved": "26%"}, "mean bond length": {"bar": "missed, with an error in a change of 2.7% among films, against a bar of 2% and 22% for predicting no change", "least_change_taken_as_resolved": "4%"}, "mean coordination number": {"bar": "missed, with an error in a change of 13% (15% among films), against a bar of 10% and 69% for predicting no change", "least_change_taken_as_resolved": "17%"}}}, "known_limit": "In the comparison with measurements, five of nine films with much La or Zr had a calculated κ of 1.6 to 1.8 times the measured one, though two of LaLuO₃ had a third too little. So a rise in κ that comes from adding either may not be real.", "density_g_per_cm3": {"mean": 7.415, "standard_error": 0.062, "cells": 6}, "youngs_modulus_gpa": {"mean": 96.16, "standard_error": 4.067, "cells": 6}, "refractive_index": {"mean": 2.064, "standard_error": 0.013, "cells": 4}, "static_dielectric_constant": {"mean": 22.268, "standard_error": 0.732, "cells": 4}, "tauc_gap_ev": {"mean": 5.284, "standard_error": 0.055, "cells": 4}, "mean_coordination": {"mean": 6.507, "standard_error": 0.064, "cells": 6}, "mean_bond_length_angstrom": {"mean": 2.339, "standard_error": 0.005, "cells": 6}, "formation_energy_ev_per_atom": {"mean": -3.744, "standard_error": 0.008, "cells": 6}, "reuss_lower_bound_on_youngs_modulus_gpa": 88.101, "neighbours": {"Hf": {"O": {"number": 5.895, "median_distance_angstrom": 2.09}}, "La": {"O": {"number": 6.947, "median_distance_angstrom": 2.492}}, "O": {"Hf": {"number": 1.443, "median_distance_angstrom": 2.09}, "La": {"number": 2.363, "median_distance_angstrom": 2.492}}}, "spectrum": {"note": "Near and below the gap it includes the defect states that so fast a quench leaves.", "photon_energy_ev": [4.3, 4.8, 5.3, 5.8, 6.3, 6.8, 7.3, 7.8, 8.3], "epsilon_2": [0.0, 0.004, 0.057, 0.384, 1.347, 3.008, 4.548, 4.767, 4.783]}, "notes_on_the_results": {"remarks": ["HSE06's highest filled and lowest empty levels at Γ, which may be a defect's, lie 4.99, 4.83, 4.66, 4.90 eV apart in the cells. It puts the six levels on each side of the gap 1.11 eV further apart, on average, than r²SCAN does.", "Tauc's line is fitted to the cells' mean r²SCAN spectrum of independent electrons, raised by that much, where α is 30,000 to 200,000 cm⁻¹. α first reaches 10,000 cm⁻¹ at 5.40 eV and 100,000 cm⁻¹ at 6.10 eV.", "The cells' own indices are 2.057, 2.066, 2.099, 2.035, and those cells' mean density is 7.439 g/cm³."]}, "run_times": ["melt and quench on the learned potential PET-MAD-S 1.6, 3 runs (103 atoms): 5,199 to 12,039 s each on 4 vCPUs (Intel Xeon).", "r²SCAN+rVV10 relaxation in VASP, 6 runs (100 to 103 atoms): 554 to 1,811 s each on 16 vCPUs (AMD EPYC, Intel Xeon).", "r²SCAN response to a field in VASP, 4 runs (103 atoms): 1,911 to 3,280 s each on 16 vCPUs (AMD EPYC, Intel Xeon).", "r²SCAN+rVV10 force constants in VASP, 4 runs (103 atoms): 1,433 to 2,779 s each on 16 vCPUs (AMD EPYC, Intel Xeon).", "r²SCAN+rVV10 elastic constants in VASP, 6 runs (100 to 103 atoms): 1,703 to 3,362 s each on 16 vCPUs (AMD EPYC, Intel Xeon).", "HSE06 levels in VASP, 4 runs (103 atoms): 433 to 660 s each on 16 vCPUs (AMD EPYC, Intel Xeon).", "r²SCAN optical spectrum in VASP, 4 runs (103 atoms): 1,077 to 1,917 s each on 16 vCPUs (AMD EPYC, Intel Xeon).", "melt and quench on the learned potential PET-MAD-S 1.6 (with VASP's single points, to correct its pressure), 3 runs (100 to 103 atoms): 4,587 to 7,165 s each on 4 vCPUs (Intel Xeon)."]}